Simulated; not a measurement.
{"formula": "V4MnRu3", "space_group": "P4/mmm", "property": "plasma frequency and Fermi velocity", "method": {"name": "r²SCAN", "program": "The DFT code and BoltzTraP2 26.3.1", "known_error": "In our tests on 28 metals, its plasma frequencies missed the measured ones by 13% in the median and were mostly too high, most of all in the magnets Fe and FeSn, at 1.7 and 2.6 times the measured."}, "notes": ["BoltzTraP2 interpolated the bands from 3036 irreducible k-points. The sums over the Fermi surface are at 300 K, without spin–orbit coupling. The plasma frequency is Drude's, unscreened. All electrons are taken to have one mean free path λ, which isn't calculated. Correlations that make electrons heavier are left out.", "These are the figures of the magnetic order that is given, and can change much with that order.", "The remaining notes are on the crystal's structure and ground state.", "r²SCAN can give a metal moments that are too large, or that the real one lacks, and can choose the wrong order."], "structure": {"cell": {"a": 2.988, "c": 11.95}, "sites": [["V", "2g", 0, 0, 0.1208], ["V", "2g", 0, 0, 0.3742], ["Mn", "1c", 0.5, 0.5, 0], ["Ru", "1d", 0.5, 0.5, 0.5], ["Ru", "2h", 0.5, 0.5, 0.2496]], "relaxed_in": "r²SCAN", "starting_structure": "a calculated one from the Alexandria database"}, "values": {"plasma_frequency_eV": 4.83, "rms_fermi_velocity_1e5_m_per_s": 3.72, "resistivity_times_mean_free_path_1e-16_ohm_m2": 8.48, "lowest_plasma_frequency_eV": 3.94, "highest_plasma_frequency_eV": 5.21, "resistivity_times_mean_free_path_along_best_axis_1e-16_ohm_m2": 7.18, "resistivity_times_mean_free_path_along_worst_axis_1e-16_ohm_m2": 13.3, "spin_polarisation_of_current_percent": 31}, "ground_state": {"method": "r²SCAN", "program": "dft", "energy_above_hull_meV_per_atom": 53, "magnetic_order": "ferrimagnetic"}, "notes_on_the_results": {"notes": ["The plasma frequency is 5.21 eV in the ab plane and 3.94 along c, with a root mean square of 4.83.", "The resistivity times λ is 7.18 × 10⁻¹⁶ Ω m² in the ab plane and 13.3 along c, with a harmonic mean of 8.48.", "The mean plasma frequency is 3.90 eV for the majority spin and 2.84 eV for the minority spin, which add in squares. In these sums the two spins have 0.66 and 0.20 states per eV and atom, with root-mean-square velocities of 3.44 and 4.52 × 10⁵ m/s. With one relaxation time, the current's spin polarisation is 31%, in favour of the majority spin."]}, "run_times": {"this_property": ["r²SCAN single point with band energies, 14 runs (8 atoms, 864 k-points, spin-polarised): from 14 s (bands at 84 k-points) to 29 s (bands at 600 k-points) on 16 vCPUs (AMD EPYC), summing to 5.3 min.", "BoltzTraP2, band interpolation and Boltzmann transport, 5 runs (8 atoms): from 6 s (17 bands, 84 irreducible k-points) to 93 s (20 bands, 3,036 irreducible k-points) on 4 vCPUs (AMD EPYC), summing to 2.2 min.", "Together these used 94 vCPU-minutes."]}}